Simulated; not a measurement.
{"formula": "Li7Nb8O24", "space_group": "P1", "property": "relaxed structure and formation energy", "method": {"name": "r²SCAN", "program": "dft", "known_error": "On oxides and halides in our tests, it missed measured formation enthalpies by 0.07 eV per atom and volumes by 1% on average. Its competing phases and elements may have used any of our builds. Put on one zero, their energies agreed within 0.13 meV per atom in nine of ten, but about one magnetic run in fifty ended in another state."}, "notes": ["DFT took every step of the relaxation. No distortion of lower symmetry was looked for, except any that an order of spins or orbitals brings, so the crystal may be unstable against one.", "The hull is built from a list of measured and predicted phases of these elements, in the same method. Most of those were relaxed by a learned potential and then loosely by DFT, which in a few left the potential's cell as it was.", "In our tests the cohesive energies of 22 transition metals missed by 0.4 eV per atom on average, and a compound carries its elements' errors in proportion.", "A label such as Li1 counts that element's sites, in the structure's order.", "The formation energy is relative to bcc Li, bcc Nb and O₂ molecules.", "Our list of phases has no other structure of this formula, so none was compared.", "The relaxed crystal is itself among the listed phases, one from the Materials Project.", "Where the moments lie on non-metals, the gap in r²SCAN can be far narrower than a hybrid functional's.", "r²SCAN can choose the wrong magnetic order, or give one to a crystal that really has none."], "caution": "Some of these results are doubtful; see the notes after them.", "values": {"formation_energy_eV_per_atom": -2.73, "energy_above_hull_meV_per_atom": 42, "cohesive_energy_eV_per_atom": 6.08, "band_gap_eV": 1.0, "density_g_per_cm3": 4.58, "volume_Å3_per_atom": 10.94, "magnetic_order": "ferromagnetic", "kind_of_order_is_decided_in_this_method": false, "net_moment_μB_per_formula_unit": 1.0, "dimensions_of_bonding": 3, "is_polar": true, "nearest_neighbours_Å": {"Nb–O": 1.83, "Li–O": 1.98}, "neighbours": {"Li1, Li2, Li3, Li4, Li6 and Li7": "6 O at 1.98 to 2.48 Å [LiO₆ octahedron, uneven bonds, angles 67 to 115°]", "Li5": "6 O at 2.01 to 2.37 Å [LiO₆ octahedron, uneven bonds, angles 73 to 114°]", "Nb1, Nb2, Nb3, Nb4, Nb5, Nb6 and Nb7": "6 O at 1.83 to 2.19 Å [NbO₆ octahedron, uneven bonds, angles 76 to 103°]", "Nb8": "6 O (3 at 1.86 to 1.88 and 3 at 2.11 to 2.17 Å) [NbO₆ octahedron, uneven bonds, angles 68 to 101°]", "O1, O2, O3, O11, O12, O14 and O24": "2 Nb at 1.90 to 2.11 Å and 2 Li at 1.99 to 2.31 Å", "O4": "2 Nb at 2.07 and 2.15 Å and 1 Li at 2.10 Å", "O5, O7, O15, O16 and O22": "2 Nb (1 at 1.86 to 1.89 and 1 at 2.14 to 2.19 Å) and 2 Li at 2.01 to 2.24 Å", "O6, O9, O13, O21 and O23": "2 Nb (1 at 1.83 to 1.86 and 1 at 2.08 to 2.14 Å) and 1 Li at 1.98 to 2.19 Å", "O8, O10, O17, O18 and O20": "2 Nb (1 at 1.84 to 1.88 and 1 at 2.12 to 2.19 Å) and 2 Li (1 at 2.04 to 2.08 and 1 at 2.29 to 2.48 Å)", "O19": "2 Nb at 1.95 and 1.97 Å and 2 Li at 2.07 and 2.37 Å"}, "shortest_distances_of_other_pairs_Å": {"Li–Nb": 2.98, "Li–Li": 3.6, "Nb–Nb": 3.69}, "lowest_mixture_of_other_formulas": [{"formula": "LiNbO3", "space_group": "R3c", "share_of_atoms": 0.833, "formation_energy_eV_per_atom": -2.797, "structure_is_from": "the Materials Project"}, {"formula": "LiNb3O8", "space_group": "P2_1/c", "share_of_atoms": 0.154, "formation_energy_eV_per_atom": -2.864, "structure_is_from": "the Materials Project"}, {"formula": "O2", "space_group": "C2/m", "share_of_atoms": 0.013, "formation_energy_eV_per_atom": -0.028, "structure_is_from": "the Materials Project"}], "energy_above_that_mixture_meV_per_atom": 42}, "structure": {"cell": {"a": 5.182, "b": 8.871, "c": 9.72, "alpha": 72.71, "beta": 89.75, "gamma": 89.77}, "sites": [["Li", "1a", 0, 0, 0], ["Li", "1a", 0.0025, 0.2572, 0.2534], ["Li", "1a", 0.0182, 0.7565, 0.7623], ["Li", "1a", 0.494, 0.2551, 0.7418], ["Li", "1a", 0.4955, 0.509, 0.0083], ["Li", "1a", 0.492, 0.0109, 0.4985], ["Li", "1a", 0.4981, 0.758, 0.2464], ["Nb", "1a", 0.0118, 0.3603, 0.9247], ["Nb", "1a", 0.4991, 0.1205, 0.1725], ["Nb", "1a", 0.5008, 0.3725, 0.419], ["Nb", "1a", 0.5037, 0.8672, 0.9254], ["Nb", "1a", 0.5339, 0.6164, 0.683], ["Nb", "1a", 0.9968, 0.1168, 0.6722], ["Nb", "1a", 0.998, 0.6142, 0.1764], ["Nb", "1a", 0.9969, 0.8694, 0.4162], ["O", "1a", 0.1208, 0.4732, 0.076], ["O", "1a", 0.1263, 0.9638, 0.5792], ["O", "1a", 0.1758, 0.1699, 0.0747], ["O", "1a", 0.1801, 0.692, 0.5893], ["O", "1a", 0.1935, 0.7932, 0.0769], ["O", "1a", 0.2086, 0.2783, 0.5766], ["O", "1a", 0.306, 0.0428, 0.8288], ["O", "1a", 0.3178, 0.419, 0.8261], ["O", "1a", 0.3136, 0.5487, 0.3181], ["O", "1a", 0.3152, 0.9202, 0.3231], ["O", "1a", 0.3721, 0.2246, 0.326], ["O", "1a", 0.3806, 0.7201, 0.8332], ["O", "1a", 0.5893, 0.4773, 0.5776], ["O", "1a", 0.6241, 0.9756, 0.0783], ["O", "1a", 0.6828, 0.6706, 0.0783], ["O", "1a", 0.6877, 0.1706, 0.5733], ["O", "1a", 0.6863, 0.2977, 0.0717], ["O", "1a", 0.6862, 0.8002, 0.572], ["O", "1a", 0.8124, 0.548, 0.8251], ["O", "1a", 0.8041, 0.0505, 0.3234], ["O", "1a", 0.8144, 0.4172, 0.3208], ["O", "1a", 0.822, 0.9173, 0.8295], ["O", "1a", 0.8703, 0.729, 0.3239], ["O", "1a", 0.8744, 0.2254, 0.8241]], "relaxed_in": "r²SCAN", "before_relaxation": {"source": "a calculated one from the Alexandria database", "space_group": "P1", "cell": {"a": 5.262, "b": 9.027, "c": 9.902, "alpha": 72.54, "beta": 89.96, "gamma": 89.64}, "sites": [["Li", "1a", 0, 0, 0], ["Li", "1a", 0.0006, 0.2507, 0.2499], ["Li", "1a", 0.0083, 0.7484, 0.7576], ["Li", "1a", 0.4905, 0.2561, 0.74], ["Li", "1a", 0.4953, 0.5065, 0], ["Li", "1a", 0.4982, 0.0092, 0.4911], ["Li", "1a", 0.4997, 0.7559, 0.2412], ["Nb", "1a", 0.0053, 0.3634, 0.9204], ["Nb", "1a", 0.4978, 0.1164, 0.1683], ["Nb", "1a", 0.5017, 0.3692, 0.4137], ["Nb", "1a", 0.5027, 0.8642, 0.9211], ["Nb", "1a", 0.5137, 0.6185, 0.6735], ["Nb", "1a", 0.9904, 0.1154, 0.6741], ["Nb", "1a", 0.9987, 0.6129, 0.1714], ["Nb", "1a", 0.9998, 0.862, 0.4139], ["O", "1a", 0.1175, 0.4717, 0.0712], ["O", "1a", 0.1301, 0.9719, 0.571], ["O", "1a", 0.177, 0.1681, 0.0723], ["O", "1a", 0.1789, 0.6962, 0.5873], ["O", "1a", 0.1929, 0.7905, 0.0729], ["O", "1a", 0.2068, 0.2719, 0.5722], ["O", "1a", 0.3045, 0.0405, 0.8264], ["O", "1a", 0.312, 0.4178, 0.8233], ["O", "1a", 0.3125, 0.5451, 0.313], ["O", "1a", 0.3146, 0.9165, 0.3197], ["O", "1a", 0.374, 0.2219, 0.3228], ["O", "1a", 0.379, 0.7179, 0.8316], ["O", "1a", 0.5769, 0.475, 0.5732], ["O", "1a", 0.6228, 0.9724, 0.0744], ["O", "1a", 0.6824, 0.6687, 0.0745], ["O", "1a", 0.686, 0.1704, 0.5704], ["O", "1a", 0.6872, 0.2927, 0.0699], ["O", "1a", 0.6908, 0.7955, 0.5701], ["O", "1a", 0.8021, 0.5428, 0.8215], ["O", "1a", 0.8026, 0.0434, 0.323], ["O", "1a", 0.8133, 0.4148, 0.3166], ["O", "1a", 0.8204, 0.9141, 0.8236], ["O", "1a", 0.8717, 0.7258, 0.3188], ["O", "1a", 0.8731, 0.2224, 0.822]]}}, "notes_on_the_results": {"notes": ["The lowest orders that were compared lie within 1 meV per magnetic atom of each other, so in this method the crystal would order only below about 10 K, if at all, unless other pairs of spins couple more strongly.", "Through its 6 O, each Li shares a face with 1 Nb, edges with 3 Nb, and corners with 4 to 6 Li (Li–O–Li 117 to 125°) and 3 Nb. Through its 6 O, each Nb shares a face with 0 to 1 Li, edges with 1 to 3 Li, and corners with 1 to 3 Li and 6 Nb (Nb–O–Nb 135 to 154°).", "Started from a learned potential's guess instead, DFT ends with 3 of the 39 atoms over 0.15 Å from the places that are given, by up to 0.21 Å for O. That is 8 meV higher for all 39 atoms together, though on another k-mesh.", "The magnetic order is undecided, since the lowest states are too close to rank with confidence.", "Whether the band gap is direct is left open, since the calculated cell is nearly 4 copies of a smaller one, whose bands it folds together."]}, "run_times": {"relaxation_and_ground_state": ["The learned potential PET-MAD, first guess at the structure, which DFT may not use (39 atoms): 26 s on 4 vCPUs (AMD EPYC).", "r²SCAN single point, 31 runs: from 12 s (39 atoms, 16 k-points, spin-polarised, light settings) to 6.2 min (78 atoms, 120 k-points, spin-polarised) on 16 vCPUs (AMD EPYC), summing to 25 min.", "r²SCAN single point, 2 runs (39 atoms, 16 k-points, light settings): 20 s each on 4 vCPUs (AMD EPYC).", "r²SCAN relaxation, 7 runs (39 atoms): from 27 s (24 k-points, 8 steps) to 5.0 min (96 k-points, spin-polarised, 18 steps) on 16 vCPUs (AMD EPYC), summing to 9.3 min.", "r²SCAN single point with band energies, 3 runs (39 atoms, 96 k-points, spin-polarised): from 74 s (bands at 15 k-points) to 2.7 min (bands at 184 k-points) on 16 vCPUs (AMD EPYC), summing to 5.8 min.", "Together these used 11 vCPU-hours."]}}